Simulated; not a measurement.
{"formula": "CsTlSiF6", "space_group": "P312", "property": "refractive index and optical absorption", "method": {"name": "r²SCAN by independent particles, moved to HSE06's gap, without excitons, local fields, phonons or spin–orbit coupling", "program": "dft", "known_error": "In our tests on 54 crystals with direct gaps over 1.2 eV, it missed the refractive index measured below the gap by 3% on average, while Abbe numbers were about a quarter too high, and absorption near the edge was often only half the measured."}, "notes": ["If p, d or f levels of Tl form a band edge, spin–orbit coupling mixes them, which can shrink the spread between polarisations.", "The onsets share the error of HSE06's gap. In our tests on ten halides of Tl or Pb, HSE06 without spin–orbit coupling missed the measured gap by 0.3 eV on average, either way.", "In our tests on five halides of Tl or Pb, HSE06's gap with the coupling was 0.4 to 1.0 eV narrower than the measured one.", "Coordinates of k are in the reciprocal axes of the conventional cell.", "The remaining notes are on the crystal's structure and ground state.", "Without spin–orbit coupling, the gap in r²SCAN of a halide of Tl or Pb is typically about 10% too narrow.", "With spin–orbit coupling a gap in r²SCAN is usually too narrow, so it needn't be nearer the real one than the gap without."], "caution": "Some of these results are doubtful; see the notes after them.", "structure": {"cell": {"a": 6.299, "c": 5.408}, "sites": [["Cs", "1a", 0, 0, 0], ["Tl", "1d", "1/3", "2/3", 0.5], ["Si", "1f", "2/3", "1/3", 0.5], ["F", "6l", 0.4452, 0.1134, 0.6812]], "relaxed_in": "r²SCAN", "starting_structure": "a calculated one from the Alexandria database"}, "values": {"refractive_index_at_long_wavelengths": 1.48, "electronic_permittivity": 2.19, "refractive_index_at_589_nm": 1.5, "refractive_index_at_589_nm_by_polarisation": {"across c": 1.5, "along c": 1.49}, "birefringence_at_long_wavelengths": 0.009, "birefringence_at_589_nm": 0.007, "abbe_number": 48, "onset_of_direct_absorption_at_1_per_μm_eV": 6.01, "onset_above_band_gap_eV": 0.3, "onset_of_direct_absorption_at_10_per_μm_eV": 6.01, "direct_absorption_at_589_nm_per_μm": 0, "efficiency_of_an_ideal_solar_cell_0.5_μm_thick_by_direct_absorption_percent": 0.0}, "ground_state": {"method": "r²SCAN", "program": "dft", "energy_above_hull_meV_per_atom": 65, "magnetic_order": "none"}, "notes_on_the_results": {"notes": ["Every transition is moved up by 0.76 eV, which makes the least direct gap 6.01 eV, as in HSE06. The band gap in HSE06 is 5.71 eV, and without phonons nothing is absorbed between the two.", "The transition across r²SCAN's least direct gap, at a point near k = (0.34, 0.33, 0.49), is allowed: its Kane energy 2|p|²/m is 1.26 eV, as a mean over polarisations (0.00 across c and 3.8 along c).", "Some polarisation reaches 1 per μm at 6.01 eV, and at 6.92 eV all of them do, a spread of 0.91 eV. By axis, it is first reached at 6.92 eV across c and 6.01 eV along c.", "Up to 13 eV, the mean ε₂, smoothed by 0.1 eV, has 5 peaks, of which the lowest in energy and the most prominent are 1.1 at 6.1 eV, 2.4 at 7.6 eV, 2.5 at 8.1 eV and 1.3 at 11.7 eV.", "Spin–orbit coupling, which is left out, narrows the least direct gap by 0.23 eV, and may move the onsets by as much."]}, "run_times": {"this_property": ["HSE06 single point with band energies (9 atoms, 36 k-points, bands at 3 k-points): 19 s on 16 vCPUs (Intel Xeon).", "r²SCAN single point with independent-particle optics (9 atoms, 96 k-points, 70 bands, k·p interpolation between the k-points): 31 s on 4 vCPUs (Intel Xeon).", "r²SCAN single point with independent-particle optics (9 atoms, 96 k-points, 1 k-point for the optics, 22 empty bands): 12 s on 4 vCPUs (Intel Xeon).", "Together these used 7.9 vCPU-minutes."]}}